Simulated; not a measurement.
{"property": "hyperfine couplings of a paramagnetic defect, as ESR and ENDOR would see them", "host": "zinc-blende GaAs", "formula": "GaAs", "defect": "Co on a site of Ga", "symbol": "Co_Ga", "charge": -1, "spin_S": "3/2", "method": "Every coupling is calculated by DFT, and not measured, in the plane-wave PAW program VASP 6.6.1 (a patched build), with the tensors as in Szász, Hornos, Marsman and Gali (Phys. Rev. B 88, 075202). Each is under its method's name: the screened hybrid HSE06; DD-PBE0, an unscreened hybrid with a share of 1/ε∞ = 0.086 of exact exchange (with ε∞ from r²SCAN in our DFT code); the meta-GGA r²SCAN; or the GGA PBEsol. With less exact exchange a trapped carrier tends to spread further. The cell has 216 sites, on r²SCAN's lattice from our DFT code, with one mean-value k-point, a cutoff of 400 eV and the PAW files As_GW, Co_pv and Ga_GW. The starting structure and the spin came from an earlier search over sites, shapes and spins, in r²SCAN and HSE06 in our DFT code. HSE06 relaxed it at that spin, aiming at forces under 0.05 eV/Å. Each method was then made self-consistent at that one structure and spin, from HSE06's orbitals. To show the one k-point's error, which is probably smaller in the hybrids, PBEsol was also run on a 2×2×2 Monkhorst–Pack mesh. The contact term includes VASP's perturbative term for the core's polarisation at Co, which VASP finds with a GGA's potential in every method. It leaves out the frozen core's polarisation at As and Ga. No quadrupole coupling is given for Ga, as the field gradient there depends too much on the PAW file or on spin–orbit coupling. No zero-field splitting is given, since this method can't give one for spins on heavier atoms or on separate anions. The calculation is scalar-relativistic, with no spin–orbit coupling, and so has no g shift and no orbital term. It has no vibrations either. Nuclear spins, moments and abundances are from EasySpin's table, after Stone (IAEA INDC(NDS)-0658 and 0650).", "lab_check": "For transition-metal guests' own nuclei, the method missed its check against 28 measured couplings: HSE06's median error in a coupling's size was 39%, with 8 within 30%. DD-PBE0's was 39%, r²SCAN's 51% and PBEsol's 48%. Even the 16 d³ and d⁵ ions of V to Fe, which have little orbital moment, were all too small in size in HSE06, by 30 to 57%. The 5 d⁷ and d⁸ ions of Co, Ni and Cu, whose orbital term is left out, were all too large, by 15 to 216%. For nuclei other than transition-metal guests' own, the method passed its check against 73 measured couplings of 45 centres: HSE06's median error in a coupling's size was 7%, with 65 within 30%. DD-PBE0's was 7%, r²SCAN's 10% and PBEsol's 19%. HSE06's median error in 16 measured quadrupole couplings' sizes was 8%, and 58 of 71 centres had the point group of their source's model. Signs weren't checked, and many of the measured values were read from abstracts or from others' tables. Another 8 measured centres have no finished calculation.", "known_error": "In tests in HSE06 on a few centres, the largest coupling of the atom with the most spin changed by up to 7% in a cell twice as large (5 centres, in SiC, AlN, Si₃N₄ and HfO₂), by up to 3% with a higher cutoff and finer grids (9 centres), and by under 1% when relaxed further (10). In the first two of those tests, weaker couplings changed by up to 11% and 6%. All of those were at the Γ point. For five more centres in smaller cells of InGaZnO₄, In₂O₃ and ZnO, three of them at a mean-value point, the higher cutoff and finer grids changed none by over 4%. In narrower gaps the spin reaches further, and the errors are larger: for Se⁺ in Si, in PBEsol, 512 sites on a mesh changed the nearest Si's coupling by about 20%, and a weaker one by over a factor of two. Each PAW file was tested on a few small radicals or free ions, against all-electron X2C in PySCF in the same functional, with the coupling's operator by our own code. Each isotope below has VASP's error in a for the worst test with s-like spin, and for the worst with pure p or d spin, whose a comes from polarisation alone, where there was such a test. Those errors are percentages of the all-electron HSE06 value, and a positive one lies on the side away from zero. With p or d spin, much of r²SCAN's and PBEsol's difference from HSE06 in a is this error in the core's treatment, so b and the atoms' spins compare the functionals more fairly. The field gradients weren't tested in that way. Quadrupole couplings of B, Zn, Ga, Ge and In may be somewhat off. Searching 47 defects again, with three times the random moves, found a state that was over 0.1 eV lower at 5 of their 154 stable charges (3%), all in oxides.", "definitions": "Couplings are for H = S·A·I, with the state's whole spin S, and include the sign of the isotope's magnetic moment. The isotropic part a is the contact term. The axial part b is half of the dipolar principal value of largest size, so an axial tensor has a + 2b along its axis and a − b across it. At g = 2, 28.0 MHz splits a line by 1 mT. Vzz is the electric field gradient's principal value of largest size, and η is |Vxx − Vyy|/|Vzz|. In the methods other than HSE06, b and Vzz are from the principal values whose axes lie nearest to HSE06's. An atom's spin is the net spin, in electrons, of all the space that is nearer to it than to any other atom, so a vacancy's is shared among its neighbours. The parts by angular momentum are those within its PAW sphere, which misses much of a diffuse orbital and can take in some of a neighbour's. Places are in Å from the defect's middle. They and the axes are in the Cartesian frame of the primitive cell below. A small v is a vacancy.", "notes": ["Spin lies in the d shell of Co. Except in high-spin d⁵ and octahedral d³, the missing orbital term can change its couplings by up to a factor of three, or even their sign."], "structure_in_HSE06": {"in_words": "One Co lies on a 4-fold site of Ga, with 4 As at 2.42 Å.", "atoms_as_element_x_y_z_spin": ["Co 0.00 0.00 0.00 2.58", "As 1.40 1.40 1.39 0.04", "As -1.40 -1.39 1.39 0.04", "As -1.39 1.40 -1.40 0.04", "As 1.40 -1.39 -1.40 0.04"]}, "spin_on_all_atoms_by_element": {"HSE06": {"As": 0.27, "Co": 2.58, "Ga": 0.15}, "DD-PBE0": {"As": 0.46, "Co": 2.33, "Ga": 0.21}, "r²SCAN": {"As": 0.43, "Co": 2.38, "Ga": 0.19}, "PBEsol": {"As": 0.62, "Co": 2.1, "Ga": 0.27}, "PBEsol on the mesh": {"As": 0.62, "Co": 2.1, "Ga": 0.27}}, "isotopes": {"⁵⁹Co": {"I": "7/2", "γ/2π_MHz/T": 10.077, "Q_barn": 0.42, "natural_abundance_percent": 100.0, "tests_on_radicals": {"with pure d spin": {"all_electron_a_in_HSE06_MHz": -307, "VASP's_error_percent": {"HSE06": 6, "r²SCAN": 34, "PBEsol": 7}}}}, "⁷⁵As": {"I": "3/2", "γ/2π_MHz/T": 7.315, "Q_barn": 0.314, "natural_abundance_percent": 100.0, "tests_on_radicals": {"with s-like spin": {"all_electron_a_in_HSE06_MHz": 1127, "VASP's_error_percent": {"HSE06": 2, "r²SCAN": -3, "PBEsol": 3}}, "with pure p spin": {"all_electron_a_in_HSE06_MHz": -25.0, "VASP's_error_percent": {"HSE06": 43, "r²SCAN": 218, "PBEsol": -30}}, "VASP's_error_in_b_in_HSE06_percent": 1}}, "⁶⁹Ga": {"I": "3/2", "γ/2π_MHz/T": 10.248, "Q_barn": 0.171, "natural_abundance_percent": 60.108, "tests_on_radicals": {"with s-like spin": {"all_electron_a_in_HSE06_MHz": 1783, "VASP's_error_percent": {"HSE06": 1, "r²SCAN": -4, "PBEsol": 1}}, "with pure p spin": {"all_electron_a_in_HSE06_MHz": -310, "VASP's_error_percent": {"HSE06": 6, "r²SCAN": 39, "PBEsol": 2}}, "VASP's_error_in_b_in_HSE06_percent": 3}}}, "about_the_shells": "No symmetry was imposed on the runs. The approximate point group has those of the crystal's operations that keep the nearby atoms within 0.07 Å (0.2 Å in a flexible network, if its bonds match), and the main spins and their couplings within 15%, in HSE06 or on a mesh if one was run. Spins and tensors are averaged over it, since the supercell and its k-point often have less symmetry than the defect. Where they split like nuclei by more than that, the group found is too low. A shell is the nuclei of one element that lie about as far from the defect's middle and whose principal values match within about 5% of the largest, by symmetry or by chance. Its values are their mean, and its place, neighbours and axis are those of one of them. Only the defect's own atoms, those with the most spin and the most strongly coupled are given, and none that lies nearly as close to the defect's image in the next cell. The values are for one frozen structure, whose spin can be gathered on fewer atoms than ESR finds. A real centre that hops or tunnels between like distortions shows their average, and one on another of the host's sites may differ.", "approximate_point_group": "Td", "shells": [{"nucleus": "⁵⁹Co", "count": 1, "role": "the defect's own and the one with the most spin in HSE06", "place_Å": "0.00 0.00 0.00", "neighbours": "4 As at 2.42 Å", "spin_on_each_atom": {"HSE06": 2.583, "DD-PBE0": 2.327, "r²SCAN": 2.376, "PBEsol": 2.104, "PBEsol on the mesh": 2.104}, "spin_in_its_sphere_in_HSE06": {"s": 0.017, "p": 0.064, "d": 2.394}, "isotropic_a_MHz": {"HSE06": -79.1, "DD-PBE0": -66.2, "r²SCAN": -54.0, "PBEsol": -52.7, "PBEsol on the mesh": -52.8}, "core's_part_of_a_in_HSE06_MHz": -207, "axial_b_MHz": {"HSE06": 0.0, "DD-PBE0": 0.0, "r²SCAN": 0.0, "PBEsol": 0.0, "PBEsol on the mesh": 0.0}, "principal_values_in_HSE06_MHz": [-79.1, -79.1, -79.1], "quadrupole_coupling_eQVzz/h_MHz": {"HSE06": 0.0, "DD-PBE0": 0.0, "r²SCAN": 0.0, "PBEsol": 0.0, "PBEsol on the mesh": 0.0}}, {"nucleus": "⁷⁵As", "count": 4, "place_Å": "1.40 -1.39 -1.40", "from_the_nearest_atom_with_the_most_spin_Å": 2.42, "neighbours": "1 Co at 2.42 Å and 3 Ga at 2.43 Å", "spin_on_each_atom": {"HSE06": 0.038, "DD-PBE0": 0.067, "r²SCAN": 0.062, "PBEsol": 0.087, "PBEsol on the mesh": 0.087}, "spin_in_its_sphere_in_HSE06": {"s": 0.005, "p": 0.007, "d": 0.002}, "isotropic_a_MHz": {"HSE06": 42.2, "DD-PBE0": 46.2, "r²SCAN": 49.2, "PBEsol": 45.6, "PBEsol on the mesh": 45.6}, "axial_b_MHz": {"HSE06": 1.79, "DD-PBE0": 4.47, "r²SCAN": 4.12, "PBEsol": 6.24, "PBEsol on the mesh": 6.24}, "principal_values_in_HSE06_MHz": [45.8, 40.4, 40.4], "axis_of_b_in_HSE06": "-0.58 0.58 0.58", "quadrupole_coupling_eQVzz/h_MHz": {"HSE06": -81.7, "DD-PBE0": -67.7, "r²SCAN": -70.0, "PBEsol": -56.6, "PBEsol on the mesh": -56.6}, "η_in_HSE06": 0.0}, {"nucleus": "⁶⁹Ga", "count": 12, "place_Å": "2.82 -2.82 -0.04", "from_the_nearest_atom_with_the_most_spin_Å": 3.98, "neighbours": "4 As at 2.43 to 2.46 Å", "spin_on_each_atom": {"HSE06": 0.009, "DD-PBE0": 0.013, "r²SCAN": 0.011, "PBEsol": 0.015, "PBEsol on the mesh": 0.015}, "spin_in_its_sphere_in_HSE06": {"s": 0.002, "p": 0.003, "d": 0.002}, "isotropic_a_MHz": {"HSE06": 11.7, "DD-PBE0": 13.6, "r²SCAN": 12.3, "PBEsol": 13.8, "PBEsol on the mesh": 13.8}, "axial_b_MHz": {"HSE06": 0.68, "DD-PBE0": 0.91, "r²SCAN": 0.89, "PBEsol": 1.05, "PBEsol on the mesh": 1.05}, "principal_values_in_HSE06_MHz": [13.1, 11.1, 11.0], "axis_of_b_in_HSE06": "0.52 -0.52 0.67"}, {"nucleus": "⁷⁵As", "count": 12, "place_Å": "4.25 -1.41 -4.26", "from_the_nearest_atom_with_the_most_spin_Å": 6.18, "neighbours": "4 Ga at 2.45 to 2.46 Å", "spin_on_each_atom": {"HSE06": 0.007, "DD-PBE0": 0.011, "r²SCAN": 0.011, "PBEsol": 0.015, "PBEsol on the mesh": 0.014}, "spin_in_its_sphere_in_HSE06": {"s": 0.001, "p": 0.003}, "isotropic_a_MHz": {"HSE06": 6.48, "DD-PBE0": 8.18, "r²SCAN": 8.53, "PBEsol": 9.95, "PBEsol on the mesh": 9.97}, "axial_b_MHz": {"HSE06": 0.85, "DD-PBE0": 1.3, "r²SCAN": 1.27, "PBEsol": 1.7, "PBEsol on the mesh": 1.7}, "principal_values_in_HSE06_MHz": [8.18, 5.69, 5.56], "axis_of_b_in_HSE06": "-0.62 0.49 0.62", "quadrupole_coupling_eQVzz/h_MHz": {"HSE06": -7.44, "DD-PBE0": -6.29, "r²SCAN": -6.5, "PBEsol": -5.21, "PBEsol on the mesh": -5.22}, "η_in_HSE06": 0.03}, {"nucleus": "⁶⁹Ga", "count": 12, "place_Å": "5.67 -5.66 -0.01", "from_the_nearest_atom_with_the_most_spin_Å": 8.01, "neighbours": "4 As at 2.45 to 2.46 Å", "spin_on_each_atom": {"HSE06": 0.002, "DD-PBE0": 0.003, "r²SCAN": 0.003, "PBEsol": 0.004, "PBEsol on the mesh": 0.004}, "spin_in_its_sphere_in_HSE06": {"p": 0.001}, "isotropic_a_MHz": {"HSE06": 2.77, "DD-PBE0": 3.91, "r²SCAN": 3.8, "PBEsol": 4.93, "PBEsol on the mesh": 4.93}, "axial_b_MHz": {"HSE06": 0.16, "DD-PBE0": 0.24, "r²SCAN": 0.25, "PBEsol": 0.31, "PBEsol on the mesh": 0.31}, "principal_values_in_HSE06_MHz": [3.1, 2.61, 2.6], "axis_of_b_in_HSE06": "0.52 -0.52 0.67"}, {"nucleus": "⁷⁵As", "count": 12, "place_Å": "7.09 -1.41 -7.09", "from_the_nearest_atom_with_the_most_spin_Å": 10.12, "neighbours": "4 Ga at 2.45 to 2.46 Å", "spin_on_each_atom": {"HSE06": 0.002, "DD-PBE0": 0.003, "r²SCAN": 0.003, "PBEsol": 0.004, "PBEsol on the mesh": 0.004}, "isotropic_a_MHz": {"HSE06": 1.53, "DD-PBE0": 2.24, "r²SCAN": 2.32, "PBEsol": 3.04, "PBEsol on the mesh": 2.96}, "axial_b_MHz": {"HSE06": 0.16, "DD-PBE0": 0.26, "r²SCAN": 0.26, "PBEsol": 0.38, "PBEsol on the mesh": 0.38}, "principal_values_in_HSE06_MHz": [1.84, 1.38, 1.38], "axis_of_b_in_HSE06": "-0.67 0.34 0.67", "quadrupole_coupling_eQVzz/h_MHz": {"HSE06": -1.75, "DD-PBE0": -1.52, "r²SCAN": -1.56, "PBEsol": -1.28, "PBEsol on the mesh": -1.3}, "η_in_HSE06": 0.28}, {"nucleus": "⁶⁹Ga", "count": 12, "place_Å": "2.82 -2.82 5.65", "from_the_nearest_atom_with_the_most_spin_Å": 6.92, "neighbours": "4 As at 2.45 to 2.46 Å", "spin_on_each_atom": {"HSE06": 0.0, "DD-PBE0": 0.0, "r²SCAN": 0.0, "PBEsol": 0.001, "PBEsol on the mesh": 0.001}, "isotropic_a_MHz": {"HSE06": 0.98, "DD-PBE0": 1.46, "r²SCAN": 1.23, "PBEsol": 1.75, "PBEsol on the mesh": 1.75}, "axial_b_MHz": {"HSE06": 0.07, "DD-PBE0": 0.09, "r²SCAN": 0.09, "PBEsol": 0.11, "PBEsol on the mesh": 0.11}, "principal_values_in_HSE06_MHz": [1.12, 0.93, 0.91], "axis_of_b_in_HSE06": "0.46 -0.46 0.76"}, {"nucleus": "⁶⁹Ga", "count": 12, "place_Å": "2.83 -5.66 -2.84", "from_the_nearest_atom_with_the_most_spin_Å": 6.94, "neighbours": "4 As at 2.45 to 2.46 Å", "spin_on_each_atom": {"HSE06": 0.0, "DD-PBE0": 0.0, "r²SCAN": 0.0, "PBEsol": 0.0, "PBEsol on the mesh": 0.0}, "isotropic_a_MHz": {"HSE06": -0.56, "DD-PBE0": -0.69, "r²SCAN": -0.79, "PBEsol": -1.0, "PBEsol on the mesh": -1.01}, "axial_b_MHz": {"HSE06": 0.05, "DD-PBE0": 0.05, "r²SCAN": 0.06, "PBEsol": 0.05, "PBEsol on the mesh": 0.05}, "principal_values_in_HSE06_MHz": [-0.63, -0.6, -0.46], "axis_of_b_in_HSE06": "-0.38 0.84 0.38"}], "agreement_between_methods": {"about": "Each is against HSE06. The overlap is 1 − Σ|s − s′|/Σ(|s| + |s′|) over all atoms, and is 1 where their spins are the same. The counts and the mean are over the shells above that have a principal value of 5 MHz or more in HSE06, and the mean is of the changes' sizes, in the principal value whose axis lies nearest to that of HSE06's largest.", "DD-PBE0": {"overlap_of_the_atoms'_spins": 0.91, "shells_with_the_same_sign_of_a": "4 of 4", "same_strongest_shell": true, "mean_change_in_the_largest_principal_value_percent": 21}, "r²SCAN": {"overlap_of_the_atoms'_spins": 0.93, "shells_with_the_same_sign_of_a": "4 of 4", "same_strongest_shell": false, "mean_change_in_the_largest_principal_value_percent": 25}, "PBEsol": {"overlap_of_the_atoms'_spins": 0.84, "shells_with_the_same_sign_of_a": "4 of 4", "same_strongest_shell": false, "mean_change_in_the_largest_principal_value_percent": 36}}, "host_crystal": {"space_group": "F-43m", "primitive_cell_Å": ["2.8340 -2.8341 0.0000", "-2.8340 0.0000 -2.8340", "2.8340 2.8341 0.0000"], "supercell_matrix": [[3, 6, 3], [3, 0, 3], [3, 0, -3]], "nearest_image_Å": 17}, "run_times": ["a rough start in PBEsol or PBEsol+U, an HSE06 relaxation, and the couplings in HSE06 and then in the three other methods, and in PBEsol on a mesh, in VASP (216 atoms): 25,865 s on 32 vCPUs (AMD EPYC)."]}